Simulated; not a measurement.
{"formula": "Sc4GeC2", "space_group": "Cmcm", "property": "plasma frequency and Fermi velocity", "method": {"name": "r²SCAN", "program": "The DFT code and BoltzTraP2 26.3.1", "known_error": "In our tests on 28 metals, its plasma frequencies missed the measured ones by 13% in the median and were mostly too high, most of all in the magnets Fe and FeSn, at 1.7 and 2.6 times the measured."}, "notes": ["BoltzTraP2 interpolated the bands from 420 irreducible k-points. The sums over the Fermi surface are at 300 K, without spin–orbit coupling. The plasma frequency is Drude's, unscreened. All electrons are taken to have one mean free path λ, which isn't calculated. Correlations that make electrons heavier are left out.", "These are the figures of the magnetic order that is given, and can change much with that order.", "The remaining notes are on the crystal's structure and ground state.", "r²SCAN can give a metal moments that are too large, or that the real one lacks, and can choose the wrong order."], "structure": {"cell": {"a": 3.404, "b": 11.342, "c": 11.8}, "sites": [["Sc", "4a", 0, 0, 0], ["Sc", "4c", 0, 0.425, 0.25], ["Sc", "8f", 0, 0.2617, 0.6031], ["Ge", "4c", 0, 0.1129, 0.25], ["C", "8f", 0, 0.365, 0.0603]], "relaxed_in": "r²SCAN", "starting_structure": "a calculated one from the Alexandria database"}, "values": {"plasma_frequency_eV": 2.64, "rms_fermi_velocity_1e5_m_per_s": 4.27, "resistivity_times_mean_free_path_1e-16_ohm_m2": 37.1, "lowest_plasma_frequency_eV": 1.46, "highest_plasma_frequency_eV": 3.93, "resistivity_times_mean_free_path_along_best_axis_1e-16_ohm_m2": 19.7, "resistivity_times_mean_free_path_along_worst_axis_1e-16_ohm_m2": 77.9, "spin_polarisation_of_current_percent": 10}, "ground_state": {"method": "r²SCAN", "program": "dft", "energy_above_hull_meV_per_atom": 40, "magnetic_order": "ferromagnetic", "kind_of_order_is_decided_in_this_method": false}, "notes_on_the_results": {"notes": ["The plasma frequency is 3.93 eV along a, 1.82 along b and 1.46 along c, with a root mean square of 2.64.", "The resistivity times λ is 19.7 × 10⁻¹⁶ Ω m² along a, 57.7 along b and 77.9 along c, with a harmonic mean of 37.1.", "The mean plasma frequency is 1.96 eV for the majority spin and 1.77 eV for the minority spin, which add in squares. In these sums the two spins have 0.21 and 0.03 states per eV and atom, with root-mean-square velocities of 3.39 and 8.04 × 10⁵ m/s. With one relaxation time, the current's spin polarisation is 10%, in favour of the majority spin."]}, "run_times": {"this_property": ["r²SCAN single point with band energies, 5 runs (14 atoms, 450 k-points, spin-polarised): from 29 s (bands at 68 k-points) to 57 s (bands at 320 k-points) on 16 vCPUs (AMD EPYC), summing to 3.7 min.", "BoltzTraP2, band interpolation and Boltzmann transport, 3 runs (14 atoms): from 6 s (16 bands, 68 irreducible k-points) to 8 s (15 bands, 420 irreducible k-points) on 4 vCPUs (AMD EPYC), summing to 20 s.", "Together these used 60 vCPU-minutes."]}}